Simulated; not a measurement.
{"formula": "Sr2GaSbO6", "space_group": "I4/m", "property": "point defect", "of": {"defect": "W on Sb's site"}, "method": {"name": "r²SCAN supercell at one k-point, searched from several starting structures in PBEsol, relaxed in VASP, given its energies by single points in our DFT code, corrected for its size, and set against HSE06's band edges", "program": "VASP 6.6.1 for the supercells' structures, with our DFT code for their energies, our DFT code for the band edges and the permittivity, and pydefect 0.10.1 for the correction", "known_error": "Twenty donors' levels were 0.15 eV from measured ones on average, but the seven deeper than 0.1 eV were 0.4 off and the worst 1.4; formation energies were 0.5 eV off for Schottky and Frenkel pairs, nearly all in halides, and a like calculation of neutral oxygen vacancies was 0.8 eV off. All those tests but the oxygen vacancies' had VASP's energies for the supercells, and not our DFT code's. The cells weren't relaxed again in our DFT code, which would usually change the energies only slightly."}, "notes": ["Charges from +1 to −1 were calculated, in a supercell of 60 atoms whose images lie 9.6 Å apart. There, at one mean-value k-point, away from Γ, VASP relaxed ten defect structures with PBEsol, and then, with r²SCAN, the best at each charge that the defect held. A relaxation stops, often at its first step in the second functional, once it is predicted to gain under 4 meV more in the first or 8 meV in the second, and that gain is counted. One that runs out of steps may have up to 50 meV left. The size correction (after Kumagai and Oba) uses a static permittivity of 17.3 to 17.6 by axis.", "Spin–orbit coupling is left out, though it is strong in the 5d shell of W, so any level or spin that involves that shell is less sure.", "The remaining notes are on the crystal's structure and ground state.", "The gap in r²SCAN is typically 20 to 30% too narrow, by our tests."], "caution": "Some of these results are doubtful; see the notes after them.", "structure": {"cell": {"a": 5.535, "c": 7.961}, "sites": [["Sr", "4d", 0, 0.5, 0.25], ["Ga", "2a", 0, 0, 0], ["Sb", "2b", 0, 0, 0.5], ["O", "4e", 0, 0, 0.2513], ["O", "8h", 0.2151, 0.2847, 0]], "relaxed_in": "r²SCAN", "starting_structure": "a calculated one from the Materials Project"}, "values": {"host_band_gap_eV": 3.23, "stable_charges": [1, 0], "further_charges_may_be_stable": true, "transition_levels": [{"charges": "+1/0", "above_valence_band_eV": 3.22, "below_conduction_band_eV": 0.01, "kind": "shallow donor"}], "formation_energy_with_fermi_level_at_valence_band_top_eV": {"+1": -2.79, "0": 0.43}, "formation_energy_with_fermi_level_in_mid_gap_eV": -1.18, "growth_for_these_energies": {"favours_the_defect": "most", "chemical_potentials_from_elements_at_0_K_eV": {"W": -3.44, "Sb": -0.26}, "in_equilibrium_with": ["solid SrGa₂O₄ from the Materials Project", "solid Sr₂Sb₂O₅ (structure by analogy)", "solid Sr₇W₄O₁₉ from the Materials Project"]}}, "ground_state": {"method": "r²SCAN", "program": "our DFT code", "energy_above_hull_meV_per_atom": 0, "magnetic_order": "none"}, "notes_on_the_results": {"notes": ["Aligned by the mean electrostatic potential, HSE06's valence-band top lies 0.84 eV below r²SCAN's, and its conduction-band bottom 0.22 eV above r²SCAN's, whose gap is 2.18 eV with the supercell's settings. These values leave out spin–orbit coupling, which hardly changes the ground state's gap. Unless it is said below, a deep level stays put while those edges move, so its depth changes by that edge's shift.", "The formation energies and levels are from single points in our DFT code with r²SCAN, at the same k-point, on the structures that VASP relaxed: the perfect cell's and the defect's at a charge of +1. The elements' energies are our DFT code's too, as the chemical potentials are. The structures, the spins, the orbitals that decide which states count and the band masses are VASP's. So are r²SCAN's own gap and band edges above.", "The level (+1/0) is shallow: no deeper state of its electron was found by a search that began in PBEsol, and a hydrogen-like model with a calculated band mass of 0.3 free-electron masses binds it by roughly 0.013 eV.", "At a charge of +1, it has 6 O at 1.93 Å, where Sb had 6 O at 1.98 Å.", "Where W has a partly filled d or f shell, its levels are less sure, since r²SCAN misplaces such a shell. At a charge of −1 the extra electrons spread widely from each of the search's usual starting structures that settled in PBEsol, whose conduction band lies too low. So four distorted starting structures were relaxed again at a k-point where that band lies 0.89 eV higher. None gave a settled structure with those electrons localised in the gap. A DX centre isn't ruled out.", "O₂ is taken as no richer than at 1000 K and 1 bar, and all else is at 0 K. With the Fermi level less than 2.79 eV above the valence-band top its energy is below zero, so it would form until it had pushed the Fermi level back.", "Only the nearest neighbours are listed, so longer bonds may be left out. HSE06 often makes so wide a gap too narrow, by a few tenths of an eV or, in the widest, by over 2 eV, so levels may lie further from one edge or both than is given, and one just inside the true gap may be missed. The edges' error also passes into the formation energies of charged states, and of those with a shallow or localised carrier."]}, "run_times": {"this_property": ["Our DFT code, HSE06 single point with band energies (10 atoms, 4×4×4 k-mesh, bands at 2 k-points): 12 s on 16 vCPUs (AMD EPYC).", "Our DFT code, r²SCAN single point with band energies (10 atoms, 6×6×6 k-mesh, bands at 4 k-points): 12 s on 4 vCPUs (Intel Xeon Platinum 8259CL).", "Our DFT code, r²SCAN DFPT Γ-point phonons, permittivity and Born charges with their ground state (10 atoms, 5×5×5 k-mesh, further k-points of its own for the field's response): 45 s on 4 vCPUs (AMD EPYC 9R45).", "pydefect, finite-size charge corrections, 12 runs: 2 to 3 s each on 4 vCPUs, summing to 28 s.", "Our DFT code, r²SCAN single point, 2 runs (60 atoms, 1 k-point): 25 s and 42 s (charged cell) on 4 vCPUs (Intel Xeon).", "Its runs, timed or not, include those on the perfect crystal, and any on an element, but not those behind its hull of competing phases."]}}